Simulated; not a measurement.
{"formula": "CsTl2SbBr6", "space_group": "R3", "property": "electric field gradients and quadrupole couplings", "method": {"name": "r²SCAN+rVV10", "program": "dft", "known_error": "In our tests on 74 crystals, 83 quadrupole couplings of various elements lay typically 10% from the measured ones, and within 25% four times in five, though small ones can be far off."}, "notes": ["The gradients are for atoms at rest. Vzz is the tensor's principal value of largest size. A coupling is the size of eQVzz/h, for the isotope's tabulated quadrupole moment Q (Stone, IAEA, INDC(NDS)-0833, 2021). A site's number counts its element's sites in the structure's order.", "Spin–orbit coupling is left out, which can move the gradients at and beside Tl and Sb. In our tests it moved some heavy elements' by next to nothing, and Bi's in Bi₂Se₃ by over half.", "We haven't compared a gradient at Tl1 and Tl2 with measurement, so the known error doesn't cover it.", "The remaining notes are on the crystal's structure and ground state.", "Without spin–orbit coupling, the gap in r²SCAN+rVV10 of a halide of Tl or Pb is typically about 10% too narrow.", "With spin–orbit coupling a gap in r²SCAN+rVV10 is usually too narrow, so it needn't be nearer the real one than the gap without."], "values": {"sites": {"Cs": {"Vzz_1e21_V_per_m2": 5.79, "asymmetry": 0.0, "isotope": "133Cs", "quadrupole_coupling_size_MHz": 0.48, "highest_NQR_line_MHz": 0.103}, "Tl1": {"Vzz_1e21_V_per_m2": 5.36, "asymmetry": 0.0}, "Tl2": {"Vzz_1e21_V_per_m2": 1.92, "asymmetry": 0.0}, "Sb": {"Vzz_1e21_V_per_m2": -0.42, "asymmetry": 0.0, "isotope": "121Sb", "quadrupole_coupling_size_MHz": 5.49, "highest_NQR_line_MHz": 1.65}, "Br1": {"Vzz_1e21_V_per_m2": 22.8, "asymmetry": 0.25, "Vzz_axis": "towards a neighbouring Sb", "isotope": "79Br", "quadrupole_coupling_size_MHz": 170, "highest_NQR_line_MHz": 86.1}, "Br2": {"Vzz_1e21_V_per_m2": 20.4, "asymmetry": 0.44, "Vzz_axis": "towards a neighbouring Sb", "isotope": "79Br", "quadrupole_coupling_size_MHz": 153, "highest_NQR_line_MHz": 78.6}}}, "structure": {"cell": {"a": 8.277, "c": 20.14}, "sites": [["Cs", "3a", 0, 0, 0], ["Tl", "3a", 0, 0, 0.2067], ["Tl", "3a", 0, 0, 0.7358], ["Sb", "3a", 0, 0, 0.5256], ["Br", "9b", 0.0636, 0.3698, 0.1147], ["Br", "9b", 0.0886, 0.7041, 0.2801]], "relaxed_in": "r²SCAN+rVV10", "starting_structure": "a calculated one from the Alexandria database"}, "ground_state": {"method": "r²SCAN+rVV10", "program": "dft", "energy_above_hull_meV_per_atom": 87, "magnetic_order": "none"}, "notes_on_the_results": {"notes": ["By Löwdin's projections, Br1's p orbital along the axis of Vzz holds 1.64 electrons, and the two across it 1.87 each on average; Br2's p orbital along the axis of Vzz holds 1.66 electrons, and the two across it 1.85 each on average. These counts move charge from anions to cations, so they compare only between sites with like neighbours, and to about 0.03 electron. In our tests such counts followed large changes of a gradient, but not always those of about 10%."]}, "run_times": {"this_property": ["r²SCAN+rVV10 single point with electric field gradients (10 atoms, 98 k-points): 42 s on 4 vCPUs (Intel Xeon).", "r²SCAN+rVV10 single point (10 atoms, 98 k-points): 54 s on 4 vCPUs (Intel Xeon).", "Together these used 6.4 vCPU-minutes."]}}